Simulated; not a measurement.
{"formula": "CsAuCl3", "space_group": "I4/mmm", "property": "the paramagnet's gap, local moments and mass enhancement, from its d electrons' repulsion", "method": {"name": "DFT+DMFT, starting from the crystal as relaxed in r²SCAN+rVV10", "program": "w2dynamics 1.1.5; Quantum ESPRESSO 7.5; TRIQS 4.0.2", "settings": {"double_counting": "following", "kelvin": 600, "anion_u": true}, "run_in": "r²SCAN+DMFT at 600 K", "by_quantity": ["band gap: r²SCAN+DMFT at 600 K, paramagnetic"], "in_general": "Dynamical mean-field theory solves open d shells' density–density repulsion by quantum Monte Carlo, without magnetic order, spin–orbit coupling or correlations between atoms. It starts from DFT, with a fixed U lowering anions' p levels. U is from linear response (±0.5 eV), and J 70% of the atom's. Gaps are mostly within 1 eV of measurement (Fe₂O₃'s is nearly doubled), γ within about threefold. Some Mott insulators stay metallic. Its bands are r²SCAN's, or PBEsol's if that loop fails, lets a d count run away or loses a high spin. In our tests, whose pseudopotentials kept their model core charges, its gaps on r²SCAN's and PBEsol's bands differed by up to about 0.8 eV, either way. On r²SCAN's bands with those pseudopotentials, over a third of the high-spin oxides of Mn, Fe and Co didn't settle, and so got no values. On PBEsol's, the fluoride MnF₂'s gap is 2 to 4 eV too narrow. Quantum ESPRESSO gives the bands and U. TRIQS gives the orbitals and lattice sums, and w2dynamics the Monte Carlo, which TRIQS repeats. Our own scripts run the loop, fit the self-energy, and derive gaps, masses and γ.", "caveats": ["A broad band may give none, though it holds many states. The gap is found from a self-energy that is continued from imaginary frequencies, so gaps that differ by under about 0.4 eV may differ only by noise.", "Hund's coupling, the double counting and the use of a U on anions were chosen here to suit measured gaps, masses and heat capacities, perhaps including this crystal's."]}, "values": {"paramagnet's_state_by_DMFT_(insulator_semimetal_bad_metal_damped_metal_or_Fermi_liquid)": "insulator", "paramagnet's_gap_by_DMFT_in_eV": 0.7, "magnetic_ions'_share_of_the_states_at_the_poorer_edge_of_the_gap_by_DMFT_taken_as_0_if_there_is_no_gap_or_a_wide_band_sets_it_in_%": 0, "mass_enhancement_by_DMFT": null, "electronic_heat_capacity_coefficient_γ_by_DMFT_per_formula_unit_in_mJ/(mol_K²)": null, "paramagnet's_largest_lasting_local_moment_along_one_axis_by_DMFT_in_μB": 0.0, "largest_instantaneous_local_moment_along_one_axis_by_DMFT_in_μB": 0.74}, "structure": {"cell": {"a": 7.342, "c": 10.799}, "sites": [["Cs", "4d", 0, 0.5, 0.25], ["Au", "2a", 0, 0, 0], ["Au", "2b", 0, 0, 0.5], ["Cl", "4e", 0, 0, 0.2143], ["Cl", "8h", 0.2744, 0.2744, 0]], "relaxed_in": "r²SCAN+rVV10", "starting_structure": "a measured one from the Crystallography Open Database"}, "notes_on_the_results": {"notes": ["DFT+DMFT of the paramagnet at 600 K, by w2dynamics and TRIQS on Quantum ESPRESSO's r²SCAN bands without spin (with a GGA's pseudopotentials, remade without their model core charges). The p levels are lowered by a fixed U, from linear response in other compounds: 4 eV on Cl. The d shells have U from linear response in PBEsol and J at 70% of the free atom's: 5.3 and 0.66 eV for Au1; 4.8 and 0.66 eV for Au2. Spin–orbit coupling is left out, though in Au it can decide the state.", "The paramagnet is an insulator, with a gap of 0.7 eV, where the bands have a gap of 0.4 eV. In their nearest 0.5 eV, the main bodies of states are 34% Au1 d and 6% Au2 d on the filled side and 7% Au1 d and 31% Au2 d on the empty one.", "Au1's d shell holds 9.73 electrons with its share of the bonds (9.57 in the bands), and that number fluctuates by ±0.47. Electrons in each orbital, lowest level first (z lies about along the site's two shortest bonds, and x across those, towards a neighbouring Cl): t₂g (dxy) 2.00; t₂g (dxz and dyz) 2.00 × 2; eg (dx²−y²) 1.95; eg (dz²) 1.78.", "Au1's moment is 0.51 μB at any instant, as a root mean square along one axis, and 0.00 μB of that lasts rather than being screened. Its d states peak at about −5.8, −4.6, −3.8 and −2.1 eV from the middle of the gap.", "Au2's d shell holds 9.33 electrons with its share of the bonds (9.30 in the bands), and that number fluctuates by ±0.62. Electrons in each orbital, lowest level first (x and y lie about along the site's four shortest bonds): dxy 2.00; dxz and dyz 2.00 × 2; dz² 1.96; dx²−y² 1.38.", "Au2's moment is 0.74 μB at any instant, as a root mean square along one axis, and 0.01 μB of that lasts rather than being screened. Its d states peak at about −6.1, −4.7, −2.5 and +0.8 eV from the middle of the gap. Peaks that lie over 1 eV away are rough, and may merge. A broad band may give none, though it holds many states. The gap is found from a self-energy that is continued from imaginary frequencies, so gaps that differ by under about 0.4 eV may differ only by noise."]}, "run_times": {"this_calculation": ["Quantum ESPRESSO, DFPT@PBEsol linear-response Hubbard U with its ground state, 2 runs (10 atoms): 67 s (1 perturbed atom, coarse k- and q-meshes) and 5.6 min (2 perturbed atoms, coarse k-mesh, q-mesh spanning at least 12 Å) on 16 vCPUs."]}}